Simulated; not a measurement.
{"step": "SiH(CH3)3* → Si(CH3)3* + H*", "covered_by": "I*, 6 in the cell, or 5.3 a nm²", "face": "Mo(110)", "about": "Part of a network of reactions for the thermal atomic layer deposition of Mo on itself. The slab was cut from the crystal at rev-vdW-DF2's lattice (a = 3.149 Å), and is 6.7 Å thick, with its lowest 50% of atoms held. In rev-vdW-DF2's tests of this slab with Cl, CO and an adatom, a finer k-mesh than the energies' moved an energy of adsorption by up to 0.03 eV (1.5%), a wider cell (where the site was the same) by 0.02 eV (0.8%), and more held layers by 0.02 eV (0.9%), where the percentages are of those energies' mean size. ", "method": "Plane-wave PAW DFT in our DFT code. rev-vdW-DF2 made the structures and vibrations, from starts that learned potentials proposed, and r²SCAN+rVV10, optB88-vdW and RPBE are single points on those structures. optB88-vdW is close kin to rev-vdW-DF2, so their agreement shows little. RPBE has no dispersion, so it binds large fragments too weakly, to the slab and to each other. A star marks what is adsorbed. Energies are electronic, with no zero-point energy unless they say so. PET-MAD ran with D3 dispersion. The slab is Mo64, with its lowest 32 atoms held, in a cell of 1.12 nm² by 25 Å, with a dipole correction. Its k-mesh is 2×2 shifted for structures and 3×3 for energies, which are extrapolated from a Gaussian smearing of 0.2 eV. Each energy had a search for lower electronic states. rev-vdW-DF2's also tested for a magnet, and the other methods have spin only where it found one. In a bond or a structure the slab's atoms are marked (s) and the layer's (l), and z is from the slab's highest atom under the layer alone. Atoms count as bonded within 1.22 times the sum of their covalent radii plus 0.1 Å, and hollows of different stacking aren't told apart. Wavenumbers are with the slab held still, so by the reduced mass the stretch of a bond to one of its atoms is too low, by up to about half where that atom is much the lighter. The layer is held still too, so the stretch of a heavy atom's bond to one of its light atoms can be several times too low. The layer's copies are spectators, and whatever the equation names is added to them. Every structure has that same count, which stay whole on the slab but are arranged anew, and its energy is taken against the layer alone, as its own search arranged it, which needn't be the lowest way. What is added can squeeze the spectators into the rest of a small cell, which can cost more than on a wide face at this coverage. Only a metal atom that is added, bare or in a complex, may bond to spectators, and not if one of its ligands is their like. Any other bond to one counts as another species, and so as another step. Whether such a layer would form, or last at a process's temperature, isn't tested here. Each reactant and product is at its lowest found, in a cell of its own with the whole layer. But SiH(CH3)3* was sought by landing the free molecule, so a lower form may lie behind a barrier. A path may pass through such a form, and the values still count from the given one.", "the_layer_alone_in_rev-vdW-DF2": {"copies_by_their_bonds": {"I to 3 Mo": 6}}, "search": "The learned potential PET-MAD began 18 scans and 40 guesses with the bonds half made, tried tops in 112 further arrangements of the spectators, and refined the lowest. DFT tried 3 of its lowest paths, and a lower one may exist. Moves between sites, of the spectators too, are taken to be faster than the step.", "known_errors": ["Against 15 barriers of small molecules on Ru, Rh, Ir and NiAl, derived from measurements (three are those of functionals that match molecular beams, one of them RPBE), the mean absolute error was 0.41 eV (46% of the mean size) in rev-vdW-DF2, 0.50 (55%) in r²SCAN+rVV10, 0.35 (39%) in optB88-vdW and 0.16 (18%) in RPBE. On average rev-vdW-DF2 put the 7 from the gas 0.56 eV (77%) too low, the 5 splittings on the surface 0.29 eV (31%) too low and the 3 recombinations 0.28 eV (22%) too high. In rev-vdW-DF2, 29 differences between them of over 0.2 eV (0.87 on average) were 58% off, and 86% had the right sign. So rev-vdW-DF2 missed our pass mark (0.2 eV and 25%, with differences under 50% off and 85% right in sign). RPBE met it. Trends between faces are barely tested. No measured case had a halogen, a precursor or a large ligand, or was on Mo or a silicide.", "That check is of clean faces. Among spectators only two values were checked, water's binding among O on Ru and CO's barrier to burning among O on Rh (with 0.44 of a layer, against the measured 0.5), and the mean absolute error was 0.18 eV (20% of the mean size) in rev-vdW-DF2, 0.33 (37%) in r²SCAN+rVV10, 0.18 (21%) in optB88-vdW and 0.27 (30%) in RPBE. These are too few for a pass.", "A lower arrangement may exist. A fragment that is no step's reactant has seldom had such a start.", "Of 161 random states and tops on covered faces, a search twice as long from another seed found one lower by over 0.1 eV for 29 (18%), by 1.12 eV at most, and only a higher one for 25. It found one for 1 of the 2 that had none.", "In 14 random cases with no spin in the narrower cells, VASP's r²SCAN+rVV10 gave the saddles' heights over their two ends within 0.008 eV of this program's on average (1.0% of their mean size), and 0.04 eV at worst."], "outcome": "The top is a saddle that was converged on DFT's forces, with a negative curvature along its mode. DFT relaxations from its two sides gave the structures before and after it. Those could stop at 0.05 eV/Å, so either may be a shelf and no true minimum.", "top_above_the_reactants_eV": {"covered": {"rev-vdW-DF2": 0.58, "r²SCAN+rVV10": 0.49, "optB88-vdW": 0.76, "RPBE": 1.73, "range": "1.24 eV, 139% of their mean size (0.27 eV without RPBE)"}}, "top_above_the_free_molecule_eV": {"covered": {"rev-vdW-DF2": 0.26, "r²SCAN+rVV10": 0.13, "optB88-vdW": 0.31, "RPBE": 1.92, "range": "1.79 eV, 273% of their mean size (0.18 eV without RPBE)", "signs": "agree"}}, "rates": {"about": "By transition-state theory, at kT/h over the highest in free energy of the top and the two sides, with no tunnelling, diffusion or count of equivalent paths. Where two fragments meet, a constant is per site, and is to be multiplied by both coverages. The adsorbate's atoms vibrate harmonically on a rigid slab, with imaginary modes and those under 50 cm⁻¹ raised to that, which understates the entropy of what is loosely bound. They leave out the layer's own vibrations and the entropy of its arrangements. The products apart have no energy here, so no rise to them is counted.", "°C": [200, 300, 400], "forward": {"rev-vdW-DF2_zero_point_change_to_the_top_eV": -0.05, "rev-vdW-DF2_prefactor_over_the_top_at_300_°C_per_s": "3.3e+10", "log10_rate_constant_per_s": {"rev-vdW-DF2": [4.9, 5.9, 6.6], "r²SCAN+rVV10": [5.8, 6.6, 7.2], "optB88-vdW": [3.0, 4.3, 5.2], "RPBE": [-7.3, -4.2, -2.1], "range": [13.1, 10.8, 9.3], "range_without_RPBE": [2.8, 2.3, 2.0]}}, "from_the_gas": {"about": "Of an ideal gas that is trapped at every collision, and then either leaves or takes this step, on 15 sites a nm². It assumes a free way to where the path begins, which may be a ready hole in the layer, so the real chance may be orders of magnitude lower.", "collisions_per_site_and_s_at_10_Pa": [9400.0, 8500.0, 7900.0], "log10_chance_per_collision_if_the_way_in_is_free": {"rev-vdW-DF2": [-8.0, -7.4, -7.0], "r²SCAN+rVV10": [-6.7, -6.3, -6.1], "optB88-vdW": [-8.6, -7.9, -7.4], "RPBE": [-25.7, -22.1, -19.5], "range": [19.0, 15.8, 13.4], "range_without_RPBE": [1.9, 1.6, 1.3]}}}, "in_rev-vdW-DF2": {"apart": {"SiH(CH3)3*": "it lies clear of the slab", "H*": "H to 3 Mo"}, "along_the_path": {"before": {"eV_against_the_top_on_the_structures_mesh": -0.21, "parting_Si5–H6_Å": 1.56, "bonded": "H to 1 Mo"}, "top": {"eV_against_the_top_on_the_structures_mesh": 0.0, "parting_Si5–H6_Å": 1.75, "bonded": "Si to 1 Mo; H to 1 Mo"}, "after": {"eV_against_the_top_on_the_structures_mesh": -0.26, "parting_Si5–H6_Å": 2.75, "bonded": "Si to 1 Mo; H to 3 Mo"}}, "at_the_top": {"bonds_to_the_slab_Å": {"Si5–Mo(s)": [2.81], "H6–Mo(s)": [1.83]}, "own_bonds_Å": {"C1–Si5": 1.9, "Si5–H6": 1.75, "Si5–C7": 1.89, "Si5–C11": 1.91}, "bader_charge_e": -0.29, "bader_charges_e": {"C1": -0.66, "Si5": 2.33, "C7": -0.69, "C11": -0.69}, "work_function_eV": {"the_layer_alone": 4.17, "with_it": 4.0}, "wavenumbers_cm-1": "147i 88 104 125 138 159 196 229 263 269 287 312 367 541 638 647 678 700 727 733 807 812 825 1215 1216 1231 1359 1390 1399 1405 1411 1423 1571 2797 2919 2924 2931 2993 2997 3016 3043 3087", "to_the_nearest_spectators_Å": ["H9–I(l) 2.79", "H3–I(l) 2.92", "H13–I(l) 2.98"], "structure_Å": "C1 0.00 0.00 4.04; H2 0.49 -0.28 4.99; H3 0.32 1.02 3.79; H4 -1.09 0.00 4.22; Si5 0.52 -1.34 2.80; H6 -0.72 -0.96 1.63; C7 -0.16 -2.83 3.76; H8 0.43 -2.93 4.68; H9 -0.15 -3.79 3.24; H10 -1.20 -2.61 4.06; C11 2.41 -1.21 3.00; H12 2.71 -1.69 3.96; H13 2.68 -0.15 3.07; H14 3.06 -1.68 2.23; Mo(s) 0.07 -1.36 0.03; I(l) -1.81 -5.82 2.29; I(l) 2.00 2.87 2.28; I(l) 5.47 0.56 2.32"}}, "notes": ["The clean face's top is no saddle.", "The two faces' tops are bound in unlike ways, so their difference includes a change of path.", "In RPBE the reactant lies above the free molecule at this structure, so barriers and rates from that state mean little there."], "doubts": ["The barrier to getting through the layer from the gas has no estimate here, and may be what limits this step.", "Some of these results are doubtful; see the notes after them."], "notes_on_the_results": {"doubts": ["In rev-vdW-DF2 2 of 5 starts of SiH(CH3)3* on the clean face didn't stay as they were. The lowest of those became Si(CH3)3* + H*, 1.54 eV below the given state, which may be short-lived.", "On PET-MAD 35 of 112 starts of SiH(CH3)3* on the clean face broke up, so it may split as it lands. Its state is only the lowest that stayed whole."]}, "run_times": ["a search for a fragment's layers with the learned potential PET-MAD (74 atoms): 528 s on 16 vCPUs (AMD EPYC).", "anneals by molecular dynamics, and relaxations with a learned potential, and not DFT (70 atoms): 91 s on one shared H100.", "relaxations with a learned potential, and not DFT (70 atoms): 1 s on one shared H100.", "rev-vdW-DF2 relaxation of a slab in our DFT code, 4 runs (70 atoms): 46 to 75 s each on 16 vCPUs (AMD EPYC).", "rev-vdW-DF2 single point on a slab in our DFT code, with a search for lower electronic states, 4 runs (70 to 84 atoms): 30 to 376 s each on 16 vCPUs (AMD EPYC).", "a search for a fragment's poses with the learned potential PET-MAD (78 atoms): 502 s on 16 vCPUs (Intel Xeon).", "a search for a step's saddles with the learned potential PET-MAD, 2 runs (78 to 84 atoms): 1,177 to 1,275 s each on 16 vCPUs (AMD EPYC, Intel Xeon).", "a search for a fragment's poses among spectators with the learned potential PET-MAD (84 atoms): 265 s on 16 vCPUs (AMD EPYC).", "rev-vdW-DF2 search for a saddle and its ends in our DFT code, with the learned potential PET-MAD choosing the steps (84 atoms): 811 s on 16 vCPUs (AMD EPYC).", "r²SCAN+rVV10 single point on a slab in our DFT code, with a search for lower electronic states, 2 runs (70 to 84 atoms): 138 to 316 s each on 16 vCPUs (AMD EPYC).", "optB88-vdW single point on a slab in our DFT code, with a search for lower electronic states, 2 runs (70 to 84 atoms): 64 to 159 s each on 16 vCPUs (AMD EPYC, Intel Xeon).", "RPBE single point on a slab in our DFT code, with a search for lower electronic states, 2 runs (70 to 84 atoms): 58 to 264 s each on 16 vCPUs (AMD EPYC, Intel Xeon).", "rev-vdW-DF2 force constants of an adsorbate by finite differences in our DFT code, 3 runs (84 atoms): 604 to 1,487 s each on 16 vCPUs (AMD EPYC, Intel Xeon)."]}